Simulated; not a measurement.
{"formula": "RuC4O4", "space_group": "Ibam", "property": "point defect", "of": {"defect": "C vacancy", "site": ["C", "8j", 0.2578, 0.9403, 0]}, "method": {"name": "HSE06 supercell at one k-point, with the atoms held where r²SCAN+rVV10 left them after a search in PBEsol, and corrected for its size", "program": "VASP 6.6.1, with our DFT code for the band gap and the permittivities, and pydefect 0.10.1 for the correction"}, "notes": ["Charges from +2 to −2 were calculated, in a supercell of 90 atoms whose images lie 11.6 Å apart. There, at one mean-value k-point, away from Γ, VASP relaxed 13 defect structures with PBEsol, and then, with r²SCAN+rVV10, the best at each charge that the defect held. A relaxation stops, often at its first step in the second functional, once it is predicted to gain under 4 meV more in the first or 8 meV in the second, and that gain is counted. One that runs out of steps may have up to 50 meV left. The size correction (after Kumagai and Oba) uses a static permittivity of 3.4 to 11.5 by axis. Of two sites it is on the one that is lowest at a charge of 0, by 0.11 eV in PBEsol. Its other charges were started only there, and on another site its levels may differ.", "Only the nearest neighbours are listed, so longer bonds may be left out.", "In such a compound of Ru, HSE06's gap may be too wide as well as too narrow, and the levels' depths err with it.", "The remaining notes are on the crystal's structure and ground state.", "The gap in r²SCAN+rVV10 is typically 20 to 30% too narrow, by our tests."], "caution": "Some of these results are doubtful; see the notes after them.", "values": {"host_band_gap_eV": 3.11, "stable_charges": [0, -1, -2], "transition_levels": [{"charges": "0/-1", "above_valence_band_eV": 1.31, "below_conduction_band_eV": 1.8}, {"charges": "-1/-2", "above_valence_band_eV": 2.0, "below_conduction_band_eV": 1.11}]}, "structure": {"cell": {"a": 6.768, "b": 13.975, "c": 5.726}, "sites": [["Ru", "4c", 0, 0, 0], ["C", "8j", 0.1211, 0.1257, 0], ["C", "8j", 0.2578, 0.9403, 0], ["O", "8j", 0.0904, 0.4045, 0], ["O", "8j", 0.1923, 0.1998, 0]], "relaxed_in": "r²SCAN+rVV10", "starting_structure": "a calculated one from the Materials Project"}, "ground_state": {"method": "r²SCAN+rVV10", "program": "our DFT code", "energy_above_hull_meV_per_atom": 230, "magnetic_order": "none"}, "notes_on_the_results": {"notes": ["VASP then ran HSE06 on four of the defect's structures and on the perfect cell, with the atoms held. Those are the states that were stable in r²SCAN or might become so, and the hybrid hasn't tested any other charge. The valence-band top is the perfect cell's highest level, moved by r²SCAN's step from its k-point to the true top, and the gap of 3.1 eV is HSE06's by our DFT code.", "As the Fermi level rises through the gap, the defect's charge goes from 0 to −1, then −2. (0/−1) lies 1.31 eV above the valence-band top and 1.80 eV below the conduction-band bottom. (−1/−2) lies 2.00 eV above the valence-band top and 1.11 eV below the conduction-band bottom. No positive state was found to be stable in the gap (though +1 misses by under 0.01 eV).", "Counting from the valence-band top, the study from r²SCAN+rVV10's energies, in the same gap, has (0/−1) at 1.17 eV; (−1/−2) at 1.94 eV.", "At a charge of 0, one O atom nearby moves 3.2 Å, into the empty site, and then has 1 C at 1.27 Å. At a charge of −1, with one unpaired electron and 68% of the atoms' spin on one Ru and one O, one O atom nearby moves 1.6 Å, into the empty site, and then has 1 C at 1.24 Å. At a charge of −2, one O atom nearby moves 1.8 Å, into the empty site, and then has 1 C at 1.30 Å.", "At a charge of 0, HSE06 leaves a force of 0.8 eV/Å, net of any in the perfect cell, on an atom, so that state might gain up to some tenths of an eV by relaxing.", "At a charge of −2 at least one starting structure didn't settle, or rearranged the whole cell, and is left out."], "on_the_method": {"known_error": "This sort of defect wasn't checked systematically, but donors' levels deeper than 0.1 eV were 0.3 eV from measured ones on average, and anion vacancies' 0.5 eV."}}, "run_times": {"this_property": ["Our DFT code, r²SCAN single point, 2 runs (18 atoms): 6 s (32 k-points) and 21 s (147 k-points) on 4 vCPUs.", "Our DFT code, r²SCAN single point with band energies (18 atoms, 32 k-points, bands at 62 k-points): 7 s on 16 vCPUs (AMD EPYC).", "Our DFT code, r²SCAN single point with band energies (18 atoms, 32 k-points, bands at 15 k-points): 20 s on 4 vCPUs (Intel Xeon).", "Our DFT code, HSE06 single point with band energies (18 atoms, 32 k-points, bands at 1 k-point): 43 s on 16 vCPUs (AMD EPYC).", "Our DFT code, r²SCAN single point with band energies (18 atoms, 75 k-points, bands at 4 k-points): 10 s on 4 vCPUs (Intel Xeon 6975P-C).", "Our DFT code, r²SCAN DFPT Γ-point phonons, permittivity and Born charges with their ground state (18 atoms, 72 k-points, further k-points of its own for the field's response): 41 s on 16 vCPUs (AMD EPYC).", "pydefect, finite-size charge corrections, 20 runs: 2 to 4 s each on 4 vCPUs, summing to 47 s.", "Its runs, timed or not, include those on the perfect crystal, and the semilocal search for the defect's structures."]}}